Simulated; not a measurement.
{"formula": "CoPtZnAl", "space_group": "F-43m", "property": "orbital make-up of the electronic states", "method": {"name": "r²SCAN, with Löwdin's projections of the states", "program": "our DFT code", "known_error": "In our tests on 61 crystals, our DFT code and VASP agreed within 0.05 eV on a centre and 1 point on a share nine times in ten, but another choice of orbitals often changes a share by 10 to 60% of itself, and typically moves a centre by 0.1 eV, or by 0.3 for an early metal's d and 0.7 for a metal's p."}, "notes": ["Our DFT code projects the states on free atoms' orbitals, made orthogonal by Löwdin's method, and our own script averages over energy, so counts and shares are approximate.", "A shell's centre is the mean energy of the middle 80% of its filled states, over all its element's atoms, and its marks are the means around their 10% and 90% points. Its count includes its share of the bonds, so a formally empty shell has one too.", "In our tests against measurement (in arXiv:1505.05245 and arXiv:2007.11150), r²SCAN put the d states of Zn and Cd 1.6 to 3.2 eV too high.", "Energies are from the Fermi level, and states are counted down to −12 eV, or −17 for Zn 3d and Al 3p. A shell may have gaps between its marks, so its centre is a mean and needn't be a level. Weight in a distant band can pull a mark far out, and the centre too.", "Densities of states are of both spins, and are converged to about 5%, except beside narrow peaks and in dips. Those at the Fermi level are averaged over about 0.1 eV, so beside a steep edge they take in its tail.", "The rest of the states lies in shells that aren't named, such as most elements' outer s, or in no orbital, as between the atoms. Most metals' empty p shells aren't projected on, so their neighbours' counts and shares take in part of that weight.", "These states are calculated without spin–orbit coupling, which would split Pt 5d.", "The remaining notes are on the crystal's structure and ground state.", "r²SCAN puts the magnetic metals Cr, Fe and Co too low in energy beside many of their compounds, so one that has been made can seem unstable, most of all where that element is among its competing phases.", "r²SCAN can give a metal moments that are too large, or that the real one lacks, and can choose the wrong order."], "caution": "The crystal's structure or ground state is in some doubt; see the notes after the results.", "values": {"filled_shells": {"Co 3d": {"electrons_per_atom": 8.0, "centre_eV": -1.94, "lower_mark_eV": -4.1, "upper_mark_eV": -0.8}, "Pt 5d": {"electrons_per_atom": 9.2, "centre_eV": -4.19, "lower_mark_eV": -6.5, "upper_mark_eV": -2.0}, "Zn 3d": {"electrons_per_atom": 10.0, "centre_eV": -7.55, "lower_mark_eV": -7.9, "upper_mark_eV": -6.3}, "Al 3p": {"electrons_per_atom": 2.7, "centre_eV": -4.3, "lower_mark_eV": -8.2, "upper_mark_eV": -0.9}}, "states_at_the_fermi_level_per_eV_per_atom": 0.21, "mean_states_per_eV_per_atom_in_ranges_from_the_fermi_level": {"−1.5 to 0 eV": 0.74, "−0.3 to 0 eV": 0.27, "0 to 0.3 eV": 0.18, "0 to 1.5 eV": 0.32}, "shares_at_the_fermi_level_percent": {"Co 3d": 34, "Al 3p": 24, "Pt 5d": 14, "Zn 3d": 1, "the rest": 26}, "states_at_the_fermi_level_per_eV_per_atom_of_its_element": {"Co 3d": 0.28, "Pt 5d": 0.11, "Zn 3d": 0.01, "Al 3p": 0.2}}, "structure": {"cell": {"a": 5.948}, "sites": [["Co", "4a", 0, 0, 0], ["Pt", "4b", 0.5, 0.5, 0.5], ["Zn", "4c", 0.25, 0.25, 0.25], ["Al", "4d", 0.75, 0.75, 0.75]], "relaxed_in": "r²SCAN", "starting_structure": "a calculated one from the Open Quantum Materials Database"}, "ground_state": {"method": "r²SCAN", "program": "our DFT code", "energy_above_hull_meV_per_atom": 14, "magnetic_order": "antiferromagnetic"}, "notes_on_the_results": {"notes": ["Within 1.5 eV of the Fermi level the density of states, per eV and atom and averaged over about 0.1 eV, is highest (1.37) at −1.10 eV. It stays above half of that from −2.78 to −0.83 eV, which reaches beyond those 1.5 eV. Within 1.5 eV of the Fermi level it is lowest (0.18) at +0.15 eV.", "The remaining notes are on the crystal's structure and ground state.", "In its magnetic order, a distortion strains the crystal by up to 1.9%, which is averaged out in the structure that is given."]}, "run_times": {"this_property": ["Our DFT code, r²SCAN single point with density of states (16 atoms, 7×7×7 k-mesh, 12×12×12 k-mesh for the density of states, spin-polarised): 2.2 min on 16 vCPUs (AMD EPYC)."]}}